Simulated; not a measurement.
{"formula": "Ti3Co5B2", "space_group": "P4/mbm", "property": "altermagnetism and spin splitting", "method": {"name": "r²SCAN", "program": "dft", "known_error": "Its classing of a given order agreed with a second analysis for all 137 antiferromagnets in our tests, so it is as sure as the calculated order and structure."}, "notes": ["The remaining notes are on the crystal's structure and ground state.", "r²SCAN puts the magnetic metals Cr, Fe and Co too low in energy beside many of their compounds, so one that has been made can seem unstable, most of all where that element is among its competing phases.", "r²SCAN can give a metal moments that are too large, or that the real one lacks, and can choose the wrong order."], "caution": "The crystal's structure or ground state is in some doubt; see the notes after the results.", "structure": {"cell": {"a": 8.576, "c": 2.943}, "sites": [["Ti", "2a", 0, 0, 0], ["Ti", "4g", 0.1749, 0.6749, 0], ["Co", "2c", 0, 0.5, 0.5], ["Co", "8j", 0.0692, 0.2201, 0.5], ["B", "4g", 0.3784, 0.8784, 0]], "relaxed_in": "r²SCAN", "starting_structure": "a measured one from the Crystallography Open Database"}, "values": {"is_altermagnet": false, "largest_spin_moment_within_a_sphere_μB": 0.97, "best_other_order_less_best_altermagnet_meV_per_magnetic_atom": -12}, "ground_state": {"method": "r²SCAN", "program": "dft", "energy_above_hull_meV_per_atom": 15, "magnetic_order": "antiferromagnetic"}, "notes_on_the_results": {"notes": ["In the calculated order, spins are opposed in half of the Co1–Co2 pairs at 2.47 Å and in none of the Co2–Co2 pairs at 2.56 Å. An element's sites are numbered as they come in the structure. The real crystal's pattern can be another.", "It isn't an altermagnet, since a translation takes one spin's atoms to the other's, which makes the two spins' bands the same at every k-point. Of the orders that were searched, the best altermagnet lies 12 meV per Co higher. That compares the best order of each sort on the structure and k-points of the search's rougher runs, and so leaves out what each gains by relaxing.", "The remaining notes are on the crystal's structure and ground state.", "In its magnetic order, a distortion strains the crystal by up to 1.0% and shifts atoms by up to 0.02 Å, which is averaged out in the structure that is given."]}}